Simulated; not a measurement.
{"material": "amorphous Tm₀.₉Hf₀.₁O₁.₅₅ on 4H-SiC", "family": "amorphous insulators on GaN and silicon carbide", "design": {"channel": "4H-SiC", "host": "Tm", "guest": "Hf", "share": 0.1, "nitrogen": 0}, "what": "one periodic stack of amorphous Tm₀.₉Hf₀.₁O₁.₅₅ and 4H-SiC(0001), with two interfaces", "formula": "Hf4Tm32C120H24O68Si120", "method": "Quenched from the melt with the learned potential PET-MAD, and partly relaxed in r²SCAN (our DFT code) with the channel's inner planes held. The barriers use this stack's line-up, HSE06 edges for the channel, and dielectric-dependent PBE0 edges for the vibrating glass. The channel is two mirrored halves, whose backs are capped with hydrogen and face each other across a gap.", "check_against_measurements": {"summary": "Barriers for holes were compared with 18 photoemission values from three groups, mostly of simple oxides on GaN. A change of insulator within one group's values was 0.63 eV off, against 1.03 eV for predicting no change, but among the metal oxides alone it was hardly better than predicting no change. Barriers for electrons failed the same check (1.6 eV off, no better than no change), and oxynitrides, the interface's own dipole and the other properties are unchecked.", "properties": {"barrier for holes": {"bar": "missed, with an error in a change of 0.63 eV, where 0.5 was allowed and predicting no change gives 1.03", "least_change_taken_as_resolved": "0.65 eV"}}, "failed": {"barrier for electrons": "an error in a change of 1.63 eV, against a bar of 0.50 and 1.60 for predicting no change"}}, "known_limit": "Against 12 measured cases on GaN and SiC, ten of this method's conduction edges were within about 0.8 eV, as often high as low. MgO's was about 3 eV too low, and that of an oxide of Al and Ti 1.5 eV too high. So a change in the barrier for electrons between insulators was no better than predicting none. Where our DFT code holds a lanthanide's 4f shell in the core, it uses pslibrary's PAW files with an added f projector. That projector was set by agreement with VASP, so a repeat in VASP isn't wholly independent.", "caveats": ["The learned potential treated Tm as Lu. DFT has Tm with its 4f shell in the core, so the edges leave out any 4f levels.", "By our own rule, a cell is partly crystallised if its cations' strongest Bragg peak is over half a perfect crystal's. Glassy ones have 0.15 to 0.4 of it, and some lie between.", "The hybrid's gaps of these glasses can miss those of real films by about 2 eV either way. Silica's is 9.9 eV against a measured 8.9 (Afanas'ev and Stesmans, 2000), and MgO's barriers on GaN are 2.3 eV for holes and 0.1 for electrons, against a measured 1.2 and 2.8 (Supardan and colleagues, 2019)."], "quench_ps": 13.8, "partly_crystallised": false, "strongest_bragg_peak_of_the_cations": 0.261, "barriers_ev": {"electrons": 0.123, "holes": 2.608}, "r2scan_gap_at_one_k_point_ev": 2.219, "largest_force_left_ev_angstrom": 0.055, "structure_from_learned_potential": {"lattice_angstrom": [[9.228, 5.328, 0.0], [-9.228, 5.328, 0.0], [0.0, 0.0, 44.897]], "sites_fractional": [["Si", 0.999, 0.5065, 0.6107], ["Si", 0.1626, 0.8376, 0.6103], ["Si", 0.994, 0.0026, 0.6113], ["Si", 0.1707, 0.3363, 0.6114], ["Si", 0.3352, 0.6675, 0.6101], ["Si", 0.3335, 0.1705, 0.6119], ["Si", 0.5004, 0.5042, 0.6119], ["Si", 0.6655, 0.8387, 0.6091], ["Si", 0.4962, 0.9983, 0.6091], ["Si", 0.6675, 0.3357, 0.6095], ["Si", 0.8315, 0.6712, 0.6113], ["Si", 0.8349, 0.1729, 0.6091], ["C", 0.1677, 0.6713, 0.5971], ["C", 0.3314, 0.0037, 0.5966], ["C", 0.1655, 0.1674, 0.5975], ["C", 0.3343, 0.5011, 0.5965], ["C", 0.4985, 0.8343, 0.5953], ["C", 0.4993, 0.3365, 0.5974], ["C", 0.665, 0.67, 0.5969], ["C", 0.8321, 0.0045, 0.5958], ["C", 0.6651, 0.1672, 0.5961], ["C", 0.8327, 0.504, 0.5962], ["C", 0.997, 0.8373, 0.5967], ["C", 0.0035, 0.3395, 0.597], ["Si", 0.1668, 0.6674, 0.5546], ["Si", 0.3327, 0.0009, 0.5544], ["Si", 0.1665, 0.1665, 0.5549], ["Si", 0.3336, 0.5, 0.5545], ["Si", 0.4996, 0.8332, 0.5538], ["Si", 0.4995, 0.3339, 0.5547], ["Si", 0.6661, 0.6668, 0.5546], ["Si", 0.8334, 0.0007, 0.554], ["Si", 0.6664, 0.1666, 0.5541], ["Si", 0.8333, 0.5009, 0.5543], ["Si", 0.9993, 0.834, 0.5545], ["Si", 0.0011, 0.3347, 0.5546], ["C", 0.1667, 0.5, 0.5404], ["C", 0.3333, 0.8333, 0.5404], ["C", 0.1667, 1.0, 0.5404], ["C", 0.3333, 0.3333, 0.5404], ["C", 0.5, 0.6667, 0.5404], ["C", 0.5, 0.1667, 0.5404], ["C", 0.6667, 0.5, 0.5404], ["C", 0.8333, 0.8333, 0.5404], ["C", 0.6667, 1.0, 0.5404], ["C", 0.8333, 0.3333, 0.5404], ["C", 0.0, 0.6667, 0.5404], ["C", 0.0, 0.1667, 0.5404], ["Si", 0.1667, 0.5, 0.4982], ["Si", 0.3333, 0.8333, 0.4982], ["Si", 0.1667, 1.0, 0.4982], ["Si", 0.3333, 0.3333, 0.4982], ["Si", 0.5, 0.6667, 0.4982], ["Si", 0.5, 0.1667, 0.4982], ["Si", 0.6667, 0.5, 0.4982], ["Si", 0.8333, 0.8333, 0.4982], ["Si", 0.6667, 1.0, 0.4982], ["Si", 0.8333, 0.3333, 0.4982], ["Si", 0.0, 0.6667, 0.4982], ["Si", 0.0, 0.1667, 0.4982], ["C", 0.1667, 0.6667, 0.4842], ["C", 0.3333, 0.0, 0.4842], ["C", 0.1667, 0.1667, 0.4842], ["C", 0.3333, 0.5, 0.4842], ["C", 0.5, 0.8333, 0.4842], ["C", 0.5, 0.3333, 0.4842], ["C", 0.6667, 0.6667, 0.4842], ["C", 0.8333, 0.0, 0.4842], ["C", 0.6667, 0.1667, 0.4842], ["C", 0.8333, 0.5, 0.4842], ["C", 0.0, 0.8333, 0.4842], ["C", 0.0, 0.3333, 0.4842], ["Si", 0.1667, 0.6667, 0.4421], ["Si", 0.3333, 0.0, 0.4421], ["Si", 0.1667, 0.1667, 0.4421], ["Si", 0.3333, 0.5, 0.4421], ["Si", 0.5, 0.8333, 0.4421], ["Si", 0.5, 0.3333, 0.4421], ["Si", 0.6667, 0.6667, 0.4421], ["Si", 0.8333, 0.0, 0.4421], ["Si", 0.6667, 0.1667, 0.4421], ["Si", 0.8333, 0.5, 0.4421], ["Si", 0.0, 0.8333, 0.4421], ["Si", 0.0, 0.3333, 0.4421], ["C", 1.0, 0.5, 0.4282], ["C", 0.1667, 0.8333, 0.4282], ["C", 0.0, 0.0, 0.4282], ["C", 0.1667, 0.3333, 0.4282], ["C", 0.3333, 0.6667, 0.4282], ["C", 0.3333, 0.1667, 0.4282], ["C", 0.5, 0.5, 0.4282], ["C", 0.6667, 0.8333, 0.4282], ["C", 0.5, 1.0, 0.4282], ["C", 0.6667, 0.3333, 0.4282], ["C", 0.8333, 0.6667, 0.4282], ["C", 0.8333, 0.1667, 0.4282], ["Si", 1.0, 0.5, 0.3861], ["Si", 0.1667, 0.8333, 0.3861], ["Si", 0.0, 0.0, 0.3861], ["Si", 0.1667, 0.3333, 0.3861], ["Si", 0.3333, 0.6667, 0.3861], ["Si", 0.3333, 0.1667, 0.3861], ["Si", 0.5, 0.5, 0.3861], ["Si", 0.6667, 0.8333, 0.3861], ["Si", 0.5, 1.0, 0.3861], ["Si", 0.6667, 0.3333, 0.3861], ["Si", 0.8333, 0.6667, 0.3861], ["Si", 0.8333, 0.1667, 0.3861], ["C", 0.1667, 0.6667, 0.372], ["C", 0.3333, 0.0, 0.372], ["C", 0.1667, 0.1667, 0.372], ["C", 0.3333, 0.5, 0.372], ["C", 0.5, 0.8333, 0.372], ["C", 0.5, 0.3333, 0.372], ["C", 0.6667, 0.6667, 0.372], ["C", 0.8333, 0.0, 0.372], ["C", 0.6667, 0.1667, 0.372], ["C", 0.8333, 0.5, 0.372], ["C", 0.0, 0.8333, 0.372], ["C", 0.0, 0.3333, 0.372], ["H", 0.1667, 0.6667, 0.3482], ["H", 0.3333, 0.0, 0.3482], ["H", 0.1667, 0.1667, 0.3482], ["H", 0.3333, 0.5, 0.3482], ["H", 0.5, 0.8333, 0.3482], ["H", 0.5, 0.3333, 0.3482], ["H", 0.6667, 0.6667, 0.3482], ["H", 0.8333, 0.0, 0.3482], ["H", 0.6667, 0.1667, 0.3482], ["H", 0.8333, 0.5, 0.3482], ["H", 0.0, 0.8333, 0.3482], ["H", 0.0, 0.3333, 0.3482], ["Si", 0.0011, 0.4995, 0.0013], ["Si", 0.1672, 0.8314, 0.001], ["Si", 0.9956, 0.9988, 0.9993], ["Si", 0.1669, 0.3357, 0.9985], ["Si", 0.334, 0.6684, 0.9996], ["Si", 0.3335, 0.169, 0.9998], ["Si", 0.5, 0.5017, 0.001], ["Si", 0.663, 0.8284, 0.0008], ["Si", 0.5017, 0.002, 0.9986], ["Si", 0.665, 0.3342, 0.999], ["Si", 0.8343, 0.6656, 0.9986], ["Si", 0.8329, 0.1656, 0.9991], ["C", 0.1676, 0.6662, 0.0146], ["C", 0.334, 0.0014, 0.0132], ["C", 0.1646, 0.1664, 0.0131], ["C", 0.3328, 0.5016, 0.0138], ["C", 0.499, 0.8342, 0.014], ["C", 0.499, 0.3338, 0.0139], ["C", 0.6684, 0.6655, 0.0145], ["C", 0.8306, 0.9983, 0.0135], ["C", 0.6671, 0.1677, 0.0133], ["C", 0.8335, 0.5001, 0.0138], ["C", 1.0, 0.8336, 0.0133], ["C", 0.9995, 0.3316, 0.0138], ["Si", 0.1671, 0.6666, 0.0564], ["Si", 0.3337, 0.0005, 0.0558], ["Si", 0.1662, 0.1667, 0.0556], ["Si", 0.333, 0.5004, 0.0559], ["Si", 0.4997, 0.8335, 0.0559], ["Si", 0.4998, 0.3333, 0.056], ["Si", 0.6672, 0.6663, 0.0562], ["Si", 0.8329, 1.0, 0.0559], ["Si", 0.6668, 0.1668, 0.0555], ["Si", 0.8331, 0.5, 0.0558], ["Si", 0.9997, 0.8334, 0.0558], ["Si", 0.9998, 0.3327, 0.0559], ["C", 0.1667, 0.5, 0.07], ["C", 0.3333, 0.8333, 0.07], ["C", 0.1667, 1.0, 0.07], ["C", 0.3333, 0.3333, 0.07], ["C", 0.5, 0.6667, 0.07], ["C", 0.5, 0.1667, 0.07], ["C", 0.6667, 0.5, 0.07], ["C", 0.8333, 0.8333, 0.07], ["C", 0.6667, 1.0, 0.07], ["C", 0.8333, 0.3333, 0.07], ["C", 0.0, 0.6667, 0.07], ["C", 0.0, 0.1667, 0.07], ["Si", 0.1667, 0.5, 0.1122], ["Si", 0.3333, 0.8333, 0.1122], ["Si", 0.1667, 1.0, 0.1122], ["Si", 0.3333, 0.3333, 0.1122], ["Si", 0.5, 0.6667, 0.1122], ["Si", 0.5, 0.1667, 0.1122], ["Si", 0.6667, 0.5, 0.1122], ["Si", 0.8333, 0.8333, 0.1122], ["Si", 0.6667, 1.0, 0.1122], ["Si", 0.8333, 0.3333, 0.1122], ["Si", 0.0, 0.6667, 0.1122], ["Si", 0.0, 0.1667, 0.1122], ["C", 0.1667, 0.6667, 0.1262], ["C", 0.3333, 0.0, 0.1262], ["C", 0.1667, 0.1667, 0.1262], ["C", 0.3333, 0.5, 0.1262], ["C", 0.5, 0.8333, 0.1262], ["C", 0.5, 0.3333, 0.1262], ["C", 0.6667, 0.6667, 0.1262], ["C", 0.8333, 0.0, 0.1262], ["C", 0.6667, 0.1667, 0.1262], ["C", 0.8333, 0.5, 0.1262], ["C", 0.0, 0.8333, 0.1262], ["C", 0.0, 0.3333, 0.1262], ["Si", 0.1667, 0.6667, 0.1683], ["Si", 0.3333, 0.0, 0.1683], ["Si", 0.1667, 0.1667, 0.1683], ["Si", 0.3333, 0.5, 0.1683], ["Si", 0.5, 0.8333, 0.1683], ["Si", 0.5, 0.3333, 0.1683], ["Si", 0.6667, 0.6667, 0.1683], ["Si", 0.8333, 0.0, 0.1683], ["Si", 0.6667, 0.1667, 0.1683], ["Si", 0.8333, 0.5, 0.1683], ["Si", 0.0, 0.8333, 0.1683], ["Si", 0.0, 0.3333, 0.1683], ["C", 1.0, 0.5, 0.1821], ["C", 0.1667, 0.8333, 0.1821], ["C", 0.0, 0.0, 0.1821], ["C", 0.1667, 0.3333, 0.1821], ["C", 0.3333, 0.6667, 0.1821], ["C", 0.3333, 0.1667, 0.1821], ["C", 0.5, 0.5, 0.1821], ["C", 0.6667, 0.8333, 0.1821], ["C", 0.5, 1.0, 0.1821], ["C", 0.6667, 0.3333, 0.1821], ["C", 0.8333, 0.6667, 0.1821], ["C", 0.8333, 0.1667, 0.1821], ["Si", 1.0, 0.5, 0.2243], ["Si", 0.1667, 0.8333, 0.2243], ["Si", 0.0, 0.0, 0.2243], ["Si", 0.1667, 0.3333, 0.2243], ["Si", 0.3333, 0.6667, 0.2243], ["Si", 0.3333, 0.1667, 0.2243], ["Si", 0.5, 0.5, 0.2243], ["Si", 0.6667, 0.8333, 0.2243], ["Si", 0.5, 1.0, 0.2243], ["Si", 0.6667, 0.3333, 0.2243], ["Si", 0.8333, 0.6667, 0.2243], ["Si", 0.8333, 0.1667, 0.2243], ["C", 0.1667, 0.6667, 0.2384], ["C", 0.3333, 0.0, 0.2384], ["C", 0.1667, 0.1667, 0.2384], ["C", 0.3333, 0.5, 0.2384], ["C", 0.5, 0.8333, 0.2384], ["C", 0.5, 0.3333, 0.2384], ["C", 0.6667, 0.6667, 0.2384], ["C", 0.8333, 0.0, 0.2384], ["C", 0.6667, 0.1667, 0.2384], ["C", 0.8333, 0.5, 0.2384], ["C", 0.0, 0.8333, 0.2384], ["C", 0.0, 0.3333, 0.2384], ["H", 0.1667, 0.6667, 0.2622], ["H", 0.3333, 0.0, 0.2622], ["H", 0.1667, 0.1667, 0.2622], ["H", 0.3333, 0.5, 0.2622], ["H", 0.5, 0.8333, 0.2622], ["H", 0.5, 0.3333, 0.2622], ["H", 0.6667, 0.6667, 0.2622], ["H", 0.8333, 0.0, 0.2622], ["H", 0.6667, 0.1667, 0.2622], ["H", 0.8333, 0.5, 0.2622], ["H", 0.0, 0.8333, 0.2622], ["H", 0.0, 0.3333, 0.2622], ["O", 0.9876, 0.9947, 0.9623], ["O", 0.6961, 0.85, 0.9106], ["Tm", 0.9339, 0.7451, 0.8033], ["O", 0.4777, 0.5326, 0.7158], ["O", 0.8912, 0.4062, 0.7028], ["O", 0.5173, 0.4707, 0.9042], ["Tm", 0.9379, 0.503, 0.7449], ["O", 0.7344, 0.3511, 0.8514], ["Tm", 0.8341, 0.3468, 0.9387], ["O", 0.1839, 0.3387, 0.648], ["O", 0.6626, 0.0748, 0.6973], ["O", 0.092, 0.5834, 0.8463], ["O", 0.1135, 0.1347, 0.8215], ["Tm", 0.3143, 0.8183, 0.6732], ["O", 0.9222, 0.0375, 0.8739], ["O", 0.4647, 0.0155, 0.755], ["O", 0.4825, 0.9847, 0.6454], ["O", 0.2932, 0.5335, 0.8236], ["O", 0.5531, 0.79, 0.8402], ["O", 0.9486, 0.3028, 0.8214], ["O", 0.3327, 0.6777, 0.9626], ["O", 0.8135, 0.8622, 0.816], ["O", 0.6652, 0.3372, 0.963], ["Tm", 0.3314, 0.5945, 0.74], ["Tm", 0.2554, 0.0173, 0.8133], ["O", 0.3318, 0.0005, 0.6968], ["O", 0.7049, 0.0928, 0.7913], ["O", 0.0092, 0.5011, 0.9647], ["O", 0.7753, 0.6509, 0.8663], ["O", 0.9316, 0.2921, 0.756], ["Tm", 0.3136, 0.3279, 0.8094], ["O", 0.1577, 0.845, 0.647], ["Tm", 0.911, 0.085, 0.8024], ["Tm", 0.1304, 0.0684, 0.8681], ["O", 0.8499, 0.2222, 0.9035], ["O", 0.5038, 0.999, 0.9623], ["Tm", 0.494, 0.9102, 0.7908], ["O", 0.9776, 0.0042, 0.648], ["Hf", 0.7932, 0.0184, 0.6761], ["Tm", 0.3519, 0.3528, 0.6839], ["O", 0.9923, 0.5107, 0.6472], ["O", 0.3359, 0.7455, 0.9019], ["O", 0.8277, 0.6716, 0.6471], ["Tm", 0.0251, 0.3623, 0.6747], ["Tm", 0.6104, 0.4664, 0.7407], ["Tm", 0.6969, 0.1521, 0.7428], ["Tm", 0.7447, 0.8361, 0.8644], ["O", 0.1549, 0.1588, 0.9123], ["Tm", 0.9923, 0.6945, 0.8727], ["O", 0.2216, 0.1768, 0.7153], ["O", 0.1574, 0.6034, 0.7632], ["O", 0.9682, 0.5244, 0.9043], ["Hf", 0.0824, 0.2374, 0.7381], ["O", 0.1761, 0.344, 0.9625], ["O", 0.8325, 0.6649, 0.9622], ["O", 0.8148, 0.6063, 0.7207], ["O", 0.336, 0.1748, 0.6494], ["Tm", 0.7986, 0.5063, 0.6763], ["O", 0.1858, 0.414, 0.7095], ["O", 0.4973, 0.5084, 0.6489], ["O", 0.4929, 0.7296, 0.7717], ["O", 0.3419, 0.1864, 0.7791], ["O", 0.1101, 0.8824, 0.7776], ["Tm", 0.7562, 0.315, 0.8052], ["O", 0.7439, 0.8408, 0.7035], ["Tm", 0.533, 0.1594, 0.6766], ["O", 0.6491, 0.809, 0.9647], ["O", 0.9431, 0.0272, 0.7567], ["Tm", 0.9265, 0.3649, 0.8677], ["Tm", 0.14, 0.0005, 0.6767], ["O", 0.5606, 0.345, 0.7002], ["Tm", 0.6675, 0.6482, 0.935], ["O", 0.5465, 0.4726, 0.817], ["Hf", 0.8677, 0.8249, 0.7348], ["Tm", 0.3368, 0.3434, 0.935], ["Tm", 0.5349, 0.6887, 0.679], ["Tm", 0.1563, 0.6635, 0.9338], ["O", 0.9254, 0.533, 0.7958], ["O", 0.7035, 0.3436, 0.7591], ["O", 0.6659, 0.8534, 0.6458], ["Tm", 0.5993, 0.6829, 0.8042], ["O", 0.0701, 0.867, 0.8406], ["O", 0.8436, 0.1807, 0.6459], ["O", 0.2016, 0.3746, 0.7731], ["O", 0.8396, 0.1687, 0.9623], ["O", 0.35, 0.671, 0.6464], ["Hf", 0.1113, 0.4931, 0.8025], ["Tm", 0.1584, 0.9902, 0.9398], ["O", 0.6692, 0.3299, 0.6457], ["O", 0.9583, 0.1568, 0.7], ["Tm", 0.335, 0.7196, 0.8538], ["O", 0.4989, 0.5046, 0.9644], ["O", 0.1111, 0.8683, 0.901], ["Tm", 0.269, 0.0244, 0.7429], ["O", 0.3518, 0.8887, 0.8249], ["O", 0.4001, 0.7408, 0.7047], ["O", 0.7545, 0.6827, 0.7696], ["Tm", 0.5093, 0.8461, 0.9353], ["O", 0.052, 0.8787, 0.7159], ["Tm", 0.9036, 0.0743, 0.9226], ["O", 0.3585, 0.214, 0.8493], ["O", 0.3314, 0.1736, 0.9627], ["O", 0.1672, 0.8233, 0.9641], ["Tm", 0.5753, 0.4156, 0.8617]]}, "structure_after_r2scan": {"lattice_angstrom": [[9.228, 5.328, 0.0], [-9.228, 5.328, 0.0], [0.0, 0.0, 44.897]], "sites_fractional": [["Si", 0.9994, 0.5046, 0.611], ["Si", 0.1624, 0.8352, 0.6101], ["Si", 0.9942, 0.0003, 0.6111], ["Si", 0.1715, 0.3339, 0.6112], ["Si", 0.3364, 0.665, 0.6098], ["Si", 0.3336, 0.1678, 0.6118], ["Si", 0.5006, 0.5015, 0.6116], ["Si", 0.6656, 0.8364, 0.6089], ["Si", 0.4955, 0.9948, 0.6089], ["Si", 0.667, 0.3329, 0.6094], ["Si", 0.8312, 0.6687, 0.6115], ["Si", 0.8346, 0.1703, 0.6093], ["C", 0.1681, 0.6692, 0.5973], ["C", 0.3313, 0.0014, 0.5965], ["C", 0.1657, 0.1651, 0.5975], ["C", 0.3344, 0.4988, 0.5963], ["C", 0.4989, 0.8321, 0.5951], ["C", 0.4994, 0.3342, 0.5973], ["C", 0.6652, 0.6681, 0.5969], ["C", 0.8324, 0.0026, 0.5958], ["C", 0.6648, 0.1648, 0.5962], ["C", 0.8328, 0.5018, 0.5964], ["C", 0.9969, 0.8349, 0.5967], ["C", 0.0035, 0.3374, 0.5973], ["Si", 0.1669, 0.667, 0.5547], ["Si", 0.3326, 0.0005, 0.5544], ["Si", 0.1666, 0.166, 0.5549], ["Si", 0.3336, 0.4996, 0.5544], ["Si", 0.4997, 0.8328, 0.5537], ["Si", 0.4994, 0.3335, 0.5547], ["Si", 0.6661, 0.6664, 0.5546], ["Si", 0.8333, 0.0003, 0.554], ["Si", 0.6663, 0.166, 0.5541], ["Si", 0.8334, 0.5006, 0.5545], ["Si", 0.9992, 0.8336, 0.5546], ["Si", 0.0011, 0.3344, 0.5547], ["C", 0.1667, 0.5, 0.5404], ["C", 0.3333, 0.8333, 0.5404], ["C", 0.1667, 1.0, 0.5404], ["C", 0.3333, 0.3333, 0.5404], ["C", 0.5, 0.6667, 0.5404], ["C", 0.5, 0.1667, 0.5404], ["C", 0.6667, 0.5, 0.5404], ["C", 0.8333, 0.8333, 0.5404], ["C", 0.6667, 1.0, 0.5404], ["C", 0.8333, 0.3333, 0.5404], ["C", 0.0, 0.6667, 0.5404], ["C", 0.0, 0.1667, 0.5404], ["Si", 0.1667, 0.5, 0.4982], ["Si", 0.3333, 0.8333, 0.4982], ["Si", 0.1667, 1.0, 0.4982], ["Si", 0.3333, 0.3333, 0.4982], ["Si", 0.5, 0.6667, 0.4982], ["Si", 0.5, 0.1667, 0.4982], ["Si", 0.6667, 0.5, 0.4982], ["Si", 0.8333, 0.8333, 0.4982], ["Si", 0.6667, 1.0, 0.4982], ["Si", 0.8333, 0.3333, 0.4982], ["Si", 0.0, 0.6667, 0.4982], ["Si", 0.0, 0.1667, 0.4982], ["C", 0.1667, 0.6667, 0.4842], ["C", 0.3333, 0.0, 0.4842], ["C", 0.1667, 0.1667, 0.4842], ["C", 0.3333, 0.5, 0.4842], ["C", 0.5, 0.8333, 0.4842], ["C", 0.5, 0.3333, 0.4842], ["C", 0.6667, 0.6667, 0.4842], ["C", 0.8333, 0.0, 0.4842], ["C", 0.6667, 0.1667, 0.4842], ["C", 0.8333, 0.5, 0.4842], ["C", 0.0, 0.8333, 0.4842], ["C", 0.0, 0.3333, 0.4842], ["Si", 0.1667, 0.6667, 0.4421], ["Si", 0.3333, 0.0, 0.4421], ["Si", 0.1667, 0.1667, 0.4421], ["Si", 0.3333, 0.5, 0.4421], ["Si", 0.5, 0.8333, 0.4421], ["Si", 0.5, 0.3333, 0.4421], ["Si", 0.6667, 0.6667, 0.4421], ["Si", 0.8333, 0.0, 0.4421], ["Si", 0.6667, 0.1667, 0.4421], ["Si", 0.8333, 0.5, 0.4421], ["Si", 0.0, 0.8333, 0.4421], ["Si", 0.0, 0.3333, 0.4421], ["C", 1.0, 0.5, 0.4282], ["C", 0.1667, 0.8333, 0.4282], ["C", 0.0, 0.0, 0.4282], ["C", 0.1667, 0.3333, 0.4282], ["C", 0.3333, 0.6667, 0.4282], ["C", 0.3333, 0.1667, 0.4282], ["C", 0.5, 0.5, 0.4282], ["C", 0.6667, 0.8333, 0.4282], ["C", 0.5, 1.0, 0.4282], ["C", 0.6667, 0.3333, 0.4282], ["C", 0.8333, 0.6667, 0.4282], ["C", 0.8333, 0.1667, 0.4282], ["Si", 1.0, 0.5, 0.3861], ["Si", 0.1667, 0.8333, 0.3861], ["Si", 0.0, 0.0, 0.3861], ["Si", 0.1667, 0.3333, 0.3861], ["Si", 0.3333, 0.6667, 0.3861], ["Si", 0.3333, 0.1667, 0.3861], ["Si", 0.5, 0.5, 0.3861], ["Si", 0.6667, 0.8333, 0.3861], ["Si", 0.5, 1.0, 0.3861], ["Si", 0.6667, 0.3333, 0.3861], ["Si", 0.8333, 0.6667, 0.3861], ["Si", 0.8333, 0.1667, 0.3861], ["C", 0.1667, 0.6667, 0.372], ["C", 0.3333, 0.0, 0.372], ["C", 0.1667, 0.1667, 0.372], ["C", 0.3333, 0.5, 0.372], ["C", 0.5, 0.8333, 0.372], ["C", 0.5, 0.3333, 0.372], ["C", 0.6667, 0.6667, 0.372], ["C", 0.8333, 0.0, 0.372], ["C", 0.6667, 0.1667, 0.372], ["C", 0.8333, 0.5, 0.372], ["C", 0.0, 0.8333, 0.372], ["C", 0.0, 0.3333, 0.372], ["H", 0.1667, 0.6667, 0.3482], ["H", 0.3333, 0.0, 0.3482], ["H", 0.1667, 0.1667, 0.3482], ["H", 0.3333, 0.5, 0.3482], ["H", 0.5, 0.8333, 0.3482], ["H", 0.5, 0.3333, 0.3482], ["H", 0.6667, 0.6667, 0.3482], ["H", 0.8333, 0.0, 0.3482], ["H", 0.6667, 0.1667, 0.3482], ["H", 0.8333, 0.5, 0.3482], ["H", 0.0, 0.8333, 0.3482], ["H", 0.0, 0.3333, 0.3482], ["Si", 0.0014, 0.4988, 0.0012], ["Si", 0.1681, 0.83, 0.0019], ["Si", 0.9962, 0.9975, 0.9998], ["Si", 0.1672, 0.334, 0.9984], ["Si", 0.3339, 0.667, 0.9996], ["Si", 0.334, 0.1669, 0.0002], ["Si", 0.5, 0.5003, 0.0012], ["Si", 0.6636, 0.8272, 0.0011], ["Si", 0.5018, 0.0007, 0.9986], ["Si", 0.6652, 0.3333, 0.9992], ["Si", 0.8357, 0.6647, 0.9992], ["Si", 0.8336, 0.1642, 0.9995], ["C", 0.1677, 0.6645, 0.0148], ["C", 0.3349, 0.0003, 0.0136], ["C", 0.1652, 0.1654, 0.0131], ["C", 0.3329, 0.5003, 0.0136], ["C", 0.4995, 0.8331, 0.0139], ["C", 0.4992, 0.3327, 0.014], ["C", 0.6687, 0.6643, 0.0145], ["C", 0.8309, 0.9971, 0.0136], ["C", 0.6674, 0.1667, 0.0131], ["C", 0.8338, 0.4987, 0.0138], ["C", 0.0007, 0.8329, 0.0136], ["C", 0.0003, 0.331, 0.0136], ["Si", 0.167, 0.666, 0.0564], ["Si", 0.334, 0.0004, 0.0559], ["Si", 0.1662, 0.1665, 0.0556], ["Si", 0.3329, 0.5001, 0.0558], ["Si", 0.4997, 0.8333, 0.0559], ["Si", 0.4999, 0.333, 0.056], ["Si", 0.6671, 0.666, 0.0562], ["Si", 0.8329, 0.9996, 0.0559], ["Si", 0.6668, 0.1666, 0.0555], ["Si", 0.8331, 0.4996, 0.0558], ["Si", 0.9997, 0.8332, 0.0559], ["Si", 0.0, 0.3326, 0.0558], ["C", 0.1667, 0.5, 0.07], ["C", 0.3333, 0.8333, 0.07], ["C", 0.1667, 1.0, 0.07], ["C", 0.3333, 0.3333, 0.07], ["C", 0.5, 0.6667, 0.07], ["C", 0.5, 0.1667, 0.07], ["C", 0.6667, 0.5, 0.07], ["C", 0.8333, 0.8333, 0.07], ["C", 0.6667, 1.0, 0.07], ["C", 0.8333, 0.3333, 0.07], ["C", 0.0, 0.6667, 0.07], ["C", 0.0, 0.1667, 0.07], ["Si", 0.1667, 0.5, 0.1122], ["Si", 0.3333, 0.8333, 0.1122], ["Si", 0.1667, 1.0, 0.1122], ["Si", 0.3333, 0.3333, 0.1122], ["Si", 0.5, 0.6667, 0.1122], ["Si", 0.5, 0.1667, 0.1122], ["Si", 0.6667, 0.5, 0.1122], ["Si", 0.8333, 0.8333, 0.1122], ["Si", 0.6667, 1.0, 0.1122], ["Si", 0.8333, 0.3333, 0.1122], ["Si", 0.0, 0.6667, 0.1122], ["Si", 0.0, 0.1667, 0.1122], ["C", 0.1667, 0.6667, 0.1262], ["C", 0.3333, 0.0, 0.1262], ["C", 0.1667, 0.1667, 0.1262], ["C", 0.3333, 0.5, 0.1262], ["C", 0.5, 0.8333, 0.1262], ["C", 0.5, 0.3333, 0.1262], ["C", 0.6667, 0.6667, 0.1262], ["C", 0.8333, 0.0, 0.1262], ["C", 0.6667, 0.1667, 0.1262], ["C", 0.8333, 0.5, 0.1262], ["C", 0.0, 0.8333, 0.1262], ["C", 0.0, 0.3333, 0.1262], ["Si", 0.1667, 0.6667, 0.1683], ["Si", 0.3333, 0.0, 0.1683], ["Si", 0.1667, 0.1667, 0.1683], ["Si", 0.3333, 0.5, 0.1683], ["Si", 0.5, 0.8333, 0.1683], ["Si", 0.5, 0.3333, 0.1683], ["Si", 0.6667, 0.6667, 0.1683], ["Si", 0.8333, 0.0, 0.1683], ["Si", 0.6667, 0.1667, 0.1683], ["Si", 0.8333, 0.5, 0.1683], ["Si", 0.0, 0.8333, 0.1683], ["Si", 0.0, 0.3333, 0.1683], ["C", 1.0, 0.5, 0.1821], ["C", 0.1667, 0.8333, 0.1821], ["C", 0.0, 0.0, 0.1821], ["C", 0.1667, 0.3333, 0.1821], ["C", 0.3333, 0.6667, 0.1821], ["C", 0.3333, 0.1667, 0.1821], ["C", 0.5, 0.5, 0.1821], ["C", 0.6667, 0.8333, 0.1821], ["C", 0.5, 1.0, 0.1821], ["C", 0.6667, 0.3333, 0.1821], ["C", 0.8333, 0.6667, 0.1821], ["C", 0.8333, 0.1667, 0.1821], ["Si", 1.0, 0.5, 0.2243], ["Si", 0.1667, 0.8333, 0.2243], ["Si", 0.0, 0.0, 0.2243], ["Si", 0.1667, 0.3333, 0.2243], ["Si", 0.3333, 0.6667, 0.2243], ["Si", 0.3333, 0.1667, 0.2243], ["Si", 0.5, 0.5, 0.2243], ["Si", 0.6667, 0.8333, 0.2243], ["Si", 0.5, 1.0, 0.2243], ["Si", 0.6667, 0.3333, 0.2243], ["Si", 0.8333, 0.6667, 0.2243], ["Si", 0.8333, 0.1667, 0.2243], ["C", 0.1667, 0.6667, 0.2384], ["C", 0.3333, 0.0, 0.2384], ["C", 0.1667, 0.1667, 0.2384], ["C", 0.3333, 0.5, 0.2384], ["C", 0.5, 0.8333, 0.2384], ["C", 0.5, 0.3333, 0.2384], ["C", 0.6667, 0.6667, 0.2384], ["C", 0.8333, 0.0, 0.2384], ["C", 0.6667, 0.1667, 0.2384], ["C", 0.8333, 0.5, 0.2384], ["C", 0.0, 0.8333, 0.2384], ["C", 0.0, 0.3333, 0.2384], ["H", 0.1667, 0.6667, 0.2622], ["H", 0.3333, 0.0, 0.2622], ["H", 0.1667, 0.1667, 0.2622], ["H", 0.3333, 0.5, 0.2622], ["H", 0.5, 0.8333, 0.2622], ["H", 0.5, 0.3333, 0.2622], ["H", 0.6667, 0.6667, 0.2622], ["H", 0.8333, 0.0, 0.2622], ["H", 0.6667, 0.1667, 0.2622], ["H", 0.8333, 0.5, 0.2622], ["H", 0.0, 0.8333, 0.2622], ["H", 0.0, 0.3333, 0.2622], ["O", 0.9883, 0.9923, 0.9625], ["O", 0.7045, 0.8475, 0.9106], ["Tm", 0.948, 0.7448, 0.8039], ["O", 0.481, 0.5252, 0.7152], ["O", 0.8934, 0.3996, 0.7032], ["O", 0.5231, 0.4658, 0.904], ["Tm", 0.9416, 0.4976, 0.7453], ["O", 0.7385, 0.3416, 0.8518], ["Tm", 0.833, 0.341, 0.9393], ["O", 0.1858, 0.3348, 0.6478], ["O", 0.6642, 0.0665, 0.6971], ["O", 0.0991, 0.5762, 0.8457], ["O", 0.1225, 0.1374, 0.8209], ["Tm", 0.3106, 0.8076, 0.6726], ["O", 0.9269, 0.0408, 0.8733], ["O", 0.4712, 0.0088, 0.7557], ["O", 0.4794, 0.9768, 0.6452], ["O", 0.2984, 0.5226, 0.8237], ["O", 0.56, 0.7845, 0.8389], ["O", 0.9529, 0.2957, 0.8211], ["O", 0.3334, 0.6771, 0.9625], ["O", 0.8266, 0.8612, 0.8162], ["O", 0.6652, 0.337, 0.963], ["Tm", 0.3354, 0.5855, 0.7399], ["Tm", 0.2738, 0.0169, 0.8139], ["O", 0.334, 0.993, 0.6965], ["O", 0.7104, 0.0843, 0.7913], ["O", 0.0086, 0.5004, 0.9645], ["O", 0.7813, 0.6469, 0.864], ["O", 0.9382, 0.2871, 0.7571], ["Tm", 0.3222, 0.3262, 0.8084], ["O", 0.1571, 0.8412, 0.6469], ["Tm", 0.9186, 0.0812, 0.8012], ["Tm", 0.1352, 0.072, 0.8664], ["O", 0.84, 0.2085, 0.9042], ["O", 0.5033, 0.9966, 0.9622], ["Tm", 0.5004, 0.8977, 0.7908], ["O", 0.9786, 0.0016, 0.6479], ["Hf", 0.7964, 0.0119, 0.6755], ["Tm", 0.3519, 0.3461, 0.6831], ["O", 0.9944, 0.5086, 0.6477], ["O", 0.3404, 0.7342, 0.9017], ["O", 0.8265, 0.6674, 0.6474], ["Tm", 0.0252, 0.3551, 0.6742], ["Tm", 0.6104, 0.4551, 0.7405], ["Tm", 0.7039, 0.1457, 0.7425], ["Tm", 0.751, 0.8348, 0.8644], ["O", 0.1587, 0.1497, 0.9116], ["Tm", 0.9953, 0.6818, 0.8725], ["O", 0.2248, 0.1696, 0.7151], ["O", 0.1637, 0.5988, 0.7637], ["O", 0.9705, 0.5097, 0.9034], ["Hf", 0.087, 0.2308, 0.7373], ["O", 0.1765, 0.3386, 0.9621], ["O", 0.8367, 0.6647, 0.9627], ["O", 0.8161, 0.5984, 0.7205], ["O", 0.3356, 0.1691, 0.6496], ["Tm", 0.7996, 0.4998, 0.6757], ["O", 0.1892, 0.4063, 0.7089], ["O", 0.4987, 0.5033, 0.6487], ["O", 0.5027, 0.7179, 0.7713], ["O", 0.354, 0.1844, 0.7786], ["O", 0.1263, 0.8818, 0.7789], ["Tm", 0.7609, 0.3088, 0.8053], ["O", 0.7477, 0.8345, 0.7031], ["Tm", 0.5347, 0.1508, 0.6762], ["O", 0.6516, 0.8074, 0.9648], ["O", 0.9488, 0.0197, 0.756], ["Tm", 0.9281, 0.3482, 0.8684], ["Tm", 0.1399, 0.9942, 0.6765], ["O", 0.564, 0.3364, 0.7005], ["Tm", 0.6715, 0.6455, 0.936], ["O", 0.557, 0.4641, 0.8164], ["Hf", 0.8701, 0.8156, 0.7341], ["Tm", 0.3395, 0.3383, 0.9356], ["Tm", 0.5373, 0.6838, 0.6784], ["Tm", 0.1551, 0.6655, 0.9335], ["O", 0.9304, 0.5269, 0.7962], ["O", 0.7096, 0.3373, 0.759], ["O", 0.6667, 0.8499, 0.6457], ["Tm", 0.6136, 0.6767, 0.804], ["O", 0.0857, 0.8694, 0.8424], ["O", 0.8437, 0.1765, 0.6461], ["O", 0.2118, 0.3705, 0.7718], ["O", 0.8404, 0.1653, 0.9626], ["O", 0.3535, 0.6665, 0.6461], ["Hf", 0.1155, 0.4861, 0.8027], ["Tm", 0.158, 0.9828, 0.9406], ["O", 0.6684, 0.3245, 0.6457], ["O", 0.9593, 0.1506, 0.7002], ["Tm", 0.341, 0.71, 0.8541], ["O", 0.4999, 0.5025, 0.9644], ["O", 0.1094, 0.8305, 0.9057], ["Tm", 0.2759, 0.0194, 0.7427], ["O", 0.3614, 0.8819, 0.8253], ["O", 0.3993, 0.7317, 0.7045], ["O", 0.7692, 0.6802, 0.7701], ["Tm", 0.5104, 0.8423, 0.936], ["O", 0.0564, 0.8703, 0.7163], ["Tm", 0.9029, 0.0678, 0.9238], ["O", 0.3671, 0.2086, 0.8486], ["O", 0.3315, 0.1686, 0.963], ["O", 0.1708, 0.8222, 0.9654], ["Tm", 0.5819, 0.4096, 0.8617]]}, "definitions": "The barrier for holes is the channel's valence edge less the insulator's, and that for electrons is the insulator's conduction edge less the channel's. By our own rule, the glass's valence edge passes over one filled level for every 20 anions, which in oxides usually puts it 0.2 to 0.7 eV under the highest, and with nitrogen can put it further. Its conduction edge passes over up to as many empty levels that are spread over fewer than ten atoms.", "run_times": ["r²SCAN and HSE06 on the channel's crystal in our DFT code (8 atoms): 8 s on 16 vCPUs (Intel Xeon).", "melt, quench and vibrations of the glass with PET-MAD, 6 runs (102 atoms): 2,178 to 2,396 s each on 4 vCPUs (AMD EPYC).", "r²SCAN relaxation of the glass in our DFT code, 6 runs (102 atoms): 205 to 801 s each on 16 vCPUs (Intel Xeon).", "levels of the glass in our DFT code, once with HSE06 and twice with dielectric-dependent PBE0, 6 runs (102 atoms): 375 to 832 s each on 16 vCPUs (Intel Xeon).", "melt and quench of the insulator on the channel with PET-MAD, 10 runs (272 atoms): 679 to 2,833 s each on 16 vCPUs (AMD EPYC, Intel Xeon).", "r²SCAN relaxation of the stack in our DFT code, 10 runs (368 atoms): 274 to 863 s each on 16 vCPUs (Intel Xeon)."]}